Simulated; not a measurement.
{"formula": "Ca2La2MgTi3O12", "space_group": "P1", "property": "electronic permittivity and Born charges", "method": {"name": "HSE06 perturbation theory, with the ions held, on the structure from r²SCAN", "program": "dft", "known_error": "In our tests of HSE06 on 19 crystals without moments, the electronic permittivity was typically 2% from the measured one, and at worst 35% too low."}, "notes": ["The indices and the reflectance, at normal incidence, hold well below the gap and above the vibrations, and the polarisability is by Clausius and Mossotti's relation. A single permittivity is a mean over directions, and the single index and the reflectance follow from the mean electronic permittivity. The principal indices are listed lowest first, and the birefringence is their spread.", "Tensors have x along a and y in the plane of a and b, and a Born tensor is that of the atom at its site's listed position, with a row for each direction of the field. An element's sites are numbered in the structure's order.", "The structure's stability wasn't tested in HSE06.", "The remaining notes are on the crystal's structure and ground state.", "The gap in r²SCAN is typically 20 to 30% too narrow, by our tests."], "caution": "The crystal's structure or ground state is in some doubt; see the notes after the results.", "values": {"electronic_permittivity": 4.65, "refractive_index": 2.16, "principal_refractive_indices": [2.142, 2.155, 2.174], "birefringence": 0.032, "reflectance_below_the_gap": 0.134, "electronic_polarisability_Å3_per_formula_unit": 30.8, "electronic_permittivity_tensor": [[4.65, -0.03, 0.01], [-0.03, 4.65, -0.06], [0.01, -0.06, 4.66]], "born_charges_e": [{"site": "Ca1", "mean": 2.46, "tensor": [[2.31, 0.04, 0], [0.12, 2.64, 0.02], [-0.17, -0.01, 2.44]]}, {"site": "Ca2", "mean": 2.45, "tensor": [[2.75, -0.21, 0.03], [-0.05, 2.17, -0.11], [0.09, -0.13, 2.43]]}, {"site": "La1", "mean": 4.23, "tensor": [[3.9, 0.17, -0.06], [0.3, 4.59, -0.07], [-0.4, -0.04, 4.22]]}, {"site": "La2", "mean": 4.21, "tensor": [[4.67, -0.33, 0.24], [-0.22, 3.78, -0.01], [0.27, -0.27, 4.18]]}, {"site": "Mg", "mean": 2.49, "tensor": [[2.45, 0.13, -0.22], [-0.08, 2.47, 0.03], [0.14, 0.06, 2.54]]}, {"site": "Ti1", "mean": 5.4, "tensor": [[5.08, 0.12, 0.28], [-0.25, 5.13, -0.02], [0.17, -0.04, 6.0]]}, {"site": "Ti2", "mean": 6.16, "tensor": [[6.07, -0.43, -0.39], [0.14, 6.23, -0.09], [0.32, -0.08, 6.17]]}, {"site": "Ti3", "mean": 5.78, "tensor": [[6.11, 0.28, 0.13], [-0.27, 6.03, -0.35], [-0.21, -0.12, 5.2]]}, {"site": "O1", "mean": -2.91, "tensor": [[-2.38, -0.07, -0.02], [-0.08, -1.6, 0.03], [-0.11, 0.07, -4.77]]}, {"site": "O2", "mean": -2.69, "tensor": [[-2.37, 0.46, 0.07], [0.49, -3.23, 0.63], [0, 0.61, -2.47]]}, {"site": "O3", "mean": -2.96, "tensor": [[-3.38, 1.36, -0.2], [1.41, -3.62, -0.28], [-0.21, -0.32, -1.87]]}, {"site": "O4", "mean": -2.61, "tensor": [[-2.99, -0.49, 0.17], [-0.49, -2.44, -0.35], [0.08, -0.29, -2.38]]}, {"site": "O5", "mean": -2.8, "tensor": [[-3.39, -1.28, -0.1], [-1.37, -3.24, 0.21], [-0.14, 0.16, -1.79]]}, {"site": "O6", "mean": -2.63, "tensor": [[-2.13, 0.07, 0.45], [0.16, -2.48, 0.31], [0.46, 0.32, -3.28]]}, {"site": "O7", "mean": -2.68, "tensor": [[-2.77, 0.1, 0.39], [0.18, -1.9, 0.08], [0.51, 0.11, -3.37]]}, {"site": "O8", "mean": -2.92, "tensor": [[-3.32, -1.34, 0.06], [-1.41, -3.59, -0.35], [0.11, -0.34, -1.83]]}, {"site": "O9", "mean": -2.64, "tensor": [[-3.04, -0.43, -0.41], [-0.46, -2.43, 0.12], [-0.51, 0.18, -2.46]]}, {"site": "O10", "mean": -2.88, "tensor": [[-3.35, 1.43, 0.16], [1.47, -3.47, 0.16], [0.21, 0.1, -1.83]]}, {"site": "O11", "mean": -2.61, "tensor": [[-2.41, 0.49, -0.42], [0.49, -2.99, 0.02], [-0.48, 0.01, -2.44]]}, {"site": "O12", "mean": -2.85, "tensor": [[-1.81, -0.06, -0.16], [-0.07, -2.04, 0.02], [-0.13, 0.02, -4.7]]}]}, "structure": {"cell": {"a": 5.471, "b": 5.535, "c": 7.757, "alpha": 89.87, "beta": 89.9, "gamma": 89.79}, "sites": [["Ca", "1a", 0, 0, 0], ["Ca", "1a", 0.496, 0.4152, 0.4827], ["La", "1a", 0.0098, 0.9339, 0.4813], ["La", "1a", 0.5153, 0.4963, 0.0036], ["Mg", "1a", 0.505, 0.9598, 0.2416], ["Ti", "1a", 0.0053, 0.4599, 0.244], ["Ti", "1a", 0.0151, 0.4632, 0.7406], ["Ti", "1a", 0.5139, 0.9675, 0.7452], ["O", "1a", 0.0736, 0.4408, 0.9878], ["O", "1a", 0.2115, 0.1801, 0.2764], ["O", "1a", 0.2186, 0.1783, 0.7038], ["O", "1a", 0.2862, 0.6606, 0.2832], ["O", "1a", 0.2864, 0.6674, 0.6991], ["O", "1a", 0.4233, 0.94, 0.981], ["O", "1a", 0.5734, 0.9784, 0.5029], ["O", "1a", 0.7216, 0.2417, 0.7828], ["O", "1a", 0.7271, 0.2529, 0.2081], ["O", "1a", 0.7921, 0.7446, 0.7837], ["O", "1a", 0.8045, 0.7418, 0.2008], ["O", "1a", 0.9239, 0.4716, 0.4962]], "relaxed_in": "r²SCAN", "starting_structure": "a calculated one from the Materials Project"}, "ground_state": {"method": "r²SCAN", "program": "dft", "energy_above_hull_meV_per_atom": 14, "magnetic_order": "none"}, "notes_on_the_results": {"notes": ["The remaining notes are on the crystal's structure and ground state.", "Learned potentials relaxed some other structures of this formula and put them higher, and DFT didn't calculate them, so one may still be lower."]}, "run_times": {"this_property": ["HSE06 single point (20 atoms, 24 k-points): 26 s on 16 vCPUs (Intel Xeon).", "HSE06 DFPT permittivity and Born charges with their ground state (20 atoms, 24 k-points, further k-points of its own for the field's response): 2.6 min on 16 vCPUs (Intel Xeon).", "Together these used 49 vCPU-minutes."]}}